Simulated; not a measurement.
{"formula": "SrMgTe2", "space_group": "R-3m", "property": "lattice thermal conductivity", "of": {"temperature_K": 300}, "method": {"name": "the phonons' Boltzmann equation with three-phonon, four-phonon and isotope scattering, and wave-like tunnelling between branches, on forces from r²SCAN+rVV10", "program": "The DFT code, phono3py 4.13 and FourPhonon 1.3, with our own scripts for the force constants", "known_error": "In our test of r²SCAN near 300 K on 7 crystals with such strongly damped phonons, it was typically a factor of 1.4 from the measured value, and mostly too low."}, "notes": ["Sr and Mg are ordered here on sites with like surroundings, over which a real sample may mix them at random. The conductivity is the ordered model's. Scattering by disorder is left out, so the disordered alloy's may be several times lower, above all where it mixes unlike masses.", "The conductivity is a mean over directions, for the perfect lattice as it is at 0 K, whether or not that survives to this temperature.", "The force constants were fitted to the forces in 108 randomly displaced supercells, with Born charges found by perturbation theory with r²SCAN.", "The strongest bonds set the cubic forces' share, which says little of a loosely held atom.", "The carriers' medians are weighted by the heat that each mode carries, and that of the free path needn't be the product of the other two. These medians follow whichever modes still carry the heat, so more scattering can raise them.", "Branches are counted from the lowest at each wavevector.", "The phonons' mesh has 3,249 wavevectors, and a listed mode's share of the heat is that of all its equivalent wavevectors together. The modes nearest Γ also stand for the longer waves that the mesh misses, so their shares, and those of the lowest frequencies, depend on the mesh.", "Tunnelling between branches is in the conductivity, and is left out of the shares of the heat and of the medians.", "Wavevectors q are in the reciprocal axes of the conventional cell.", "The values leave out spin–orbit coupling.", "The remaining notes are on the crystal's structure and ground state.", "The gap in r²SCAN+rVV10 is typically 20 to 30% too narrow, by our tests.", "With spin–orbit coupling a gap in r²SCAN+rVV10 is usually too narrow, so it needn't be nearer the real one than the gap without."], "caution": "Some of these results are doubtful; see the notes after them.", "structure": {"cell": {"a": 4.443, "c": 21.936}, "sites": [["Sr", "3a", 0, 0, 0], ["Mg", "3b", 0, 0, 0.5], ["Te", "6c", 0, 0, 0.2395]], "relaxed_in": "r²SCAN+rVV10", "starting_structure": "a calculated one from the Alexandria database"}, "values": {"conductivity_W_per_m_K": 2.3, "conductivity_by_axis_W_per_m_K": {"a": 2.0, "b": 2.0, "c": 2.9}, "isotopically_pure_conductivity_W_per_m_K": 2.3, "conductivity_in_100_nm_grains_W_per_m_K": 1.8, "conductivity_by_axis_within_one_100_nm_grain_W_per_m_K": {"a": 1.6, "b": 1.6, "c": 2.1}, "frequency_below_which_heat_is_carried_in_100_nm_grains_cm-1": {"50%": 61, "90%": 107}, "percent_of_heat_by_the_lowest_three_branches_in_100_nm_grains": 62, "lattice_thermal_diffusivity_mm2_per_s": 1.8, "isochoric_heat_capacity_MJ_per_m3_K": 1.29, "heat_carriers": {"median_free_path_nm": 11, "median_speed_km_per_s": 1.8, "median_lifetime_ps": 6.2, "percent_of_heat_capacity_that_carries_half_the_heat": 3.5}, "frequency_below_which_heat_is_carried_cm-1": {"50%": 52, "90%": 103}, "percent_of_heat_by_frequency_cm-1": {"0 to 20": 12, "20 to 40": 27, "40 to 60": 20, "60 to 80": 14, "80 to 100": 15, "100 to 120": 7, "120 to 140": 3, "over 140": 3}, "percent_of_heat_by_branch": {"1": 26, "2": 20, "3": 22, "4": 6, "5": 12, "6": 6, "7 to 12": 7}, "modes_that_carry_the_most_heat": [{"branch": 3, "at": "q = (0, 0, 1/3)", "equivalent_wavevectors": 2, "frequency_cm-1": 20, "speed_km_per_s": 3.9, "lifetime_ps": 110, "percent_of_heat": 3.5}, {"branch": 2, "at": "q = (1/19, 0, 1/3)", "equivalent_wavevectors": 6, "frequency_cm-1": 15, "speed_km_per_s": 2.1, "lifetime_ps": 120, "percent_of_heat": 2.5}, {"branch": 3, "at": "q = (1/19, 0, 0)", "equivalent_wavevectors": 6, "frequency_cm-1": 17, "speed_km_per_s": 3.8, "lifetime_ps": 34, "percent_of_heat": 2.3}, {"branch": 1, "at": "q = (0, 1/19, 1/3)", "equivalent_wavevectors": 6, "frequency_cm-1": 14, "speed_km_per_s": 2.1, "lifetime_ps": 100, "percent_of_heat": 2.1}, {"branch": 1, "at": "q = (1/19, 1/19, 2/3)", "equivalent_wavevectors": 12, "frequency_cm-1": 27, "speed_km_per_s": 1.9, "lifetime_ps": 72, "percent_of_heat": 1.8}, {"branch": 3, "at": "q = (0, 1/19, 1/3)", "equivalent_wavevectors": 6, "frequency_cm-1": 27, "speed_km_per_s": 3.9, "lifetime_ps": 22, "percent_of_heat": 1.5}, {"branch": 2, "at": "q = (2/19, 0, 1/3)", "equivalent_wavevectors": 6, "frequency_cm-1": 21, "speed_km_per_s": 1.9, "lifetime_ps": 100, "percent_of_heat": 1.4}, {"branch": 1, "at": "q = (1/19, 0, 1/3)", "equivalent_wavevectors": 6, "frequency_cm-1": 14, "speed_km_per_s": 2.1, "lifetime_ps": 48, "percent_of_heat": 1.0}], "heat_capacity_weighted_anharmonic_linewidth_percent_of_frequency": 4.7, "cubic_forces_at_classical_thermal_displacements_percent_of_harmonic": 22, "four_phonon_percent_of_heat_carrying_phonons_scattering": 10, "tunnelling_percent_of_conductivity": 6}, "ground_state": {"method": "r²SCAN+rVV10", "program": "dft", "energy_above_hull_meV_per_atom": 57, "magnetic_order": "none"}, "notes_on_the_results": {"notes": ["The conductivity would be 12% higher without four-phonon scattering, and 1% lower in the relaxation-time approximation.", "Our own correction for the longest sound waves, which phono3py's mesh samples poorly, gives 6% of the conductivity.", "The grains' walls are taken to scatter every phonon. The conductivity in grains includes 0.14 W/(m K) of tunnelling, which was calculated again with the walls' scattering added to the modes' widths. The values by axis within one grain include tunnelling.", "Tunnelling isn't calculated again for the mean values without four-phonon scattering and with one isotope of each element, but is held at 0.13 W/(m K).", "By the fitted force constants, the lowest optical mode at Γ is 84 cm⁻¹, moving the atoms mostly perpendicular to c, with 100% of its kinetic energy on Te; and the lowest mode of the waves that double the cell, at q = (0, 0, 3/2), is 45 cm⁻¹, moving the atoms mostly perpendicular to c, with 64% of its kinetic energy on Te and 36% on Sr. A mode can be low because its atoms are heavy, so these shares needn't show which atom is held most loosely.", "At 300 K its phonons are strongly damped. Heat then also shifts their frequencies, which is left out, and can change the value by a third or more.", "A separate calculation of its harmonic spectrum, by frozen waves, found no imaginary mode at its own wavevectors."]}, "run_times": {"this_property": ["Drawing of randomly displaced supercells: 1 s on 4 vCPUs (Intel Xeon).", "r²SCAN+rVV10 single point, 80 runs: from 7 s (20 atoms, 16 k-points) to 37 s (32 atoms, 18 k-points) on 16 vCPUs (Intel Xeon), summing to 17 min.", "r²SCAN+rVV10 single point, 32 runs: from 7 s (16 atoms, 2×2×2 k-mesh) to 26 s (24 atoms, 8 k-points) on 4 vCPUs, summing to 9.7 min.", "r²SCAN DFPT permittivity and Born charges with their ground state (4 atoms, 108 k-points, 256-point k-mesh for the density and further k-points of its own for the field's response): 35 s on 4 vCPUs (Intel Xeon).", "phono3py and FourPhonon, phonon Boltzmann transport with three-phonon scattering and randomly sampled four-phonon processes, after a fit of force constants to given forces (4 atoms, 3,249 three-phonon q-points): 1.9 min on 16 vCPUs (Intel Xeon).", "Together these used 5.6 vCPU-hours."]}}